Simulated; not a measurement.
{"formula": "NaTl3Pa2S6", "space_group": "C2/m", "property": "magnetic ground state among collinear orders", "method": {"name": "r²SCAN+rVV10", "program": "dft", "known_error": "On compounds of Ce, Yb and the actinides in our tests, it told rightly whether a magnet has a net moment or is an antiferromagnet in 29 of 41, and gave moments to 30 of 43 that have no magnetic order. Its competing phases and elements may have used any of our builds. Put on one zero, their energies agreed within 0.13 meV per atom in nine of ten, but about one magnetic run in fifty ended in another state."}, "notes": ["The moments are spins alone, and a site's is that within a sphere whose radius is about 0.4 of its atom's shortest bond.", "The values with spin–orbit coupling rest on a further run, with no atom moved and the spins started along c. All the others leave it out.", "Few compounds of Pa have been made, so a missing competing phase is likelier than usual.", "A partly filled 5f shell has several states in r²SCAN, and a calculation can end in one that is up to 0.1 eV per atom above the lowest, with another gap and another ranking of the magnetic orders.", "The moments on protactinium are the spins alone, without the orbital moment, which opposes the spin and is usually as large or larger. The real moments on protactinium, and their order, may be quite different, or they may vanish.", "r²SCAN puts the filled 5f levels of protactinium too high and the empty ones too low, which can close a gap.", "r²SCAN+rVV10 can give a metal moments that are too large, or that the real one lacks, and can choose the wrong order."], "caution": "Some of these results are doubtful; see the notes after them.", "structure": {"cell": {"a": 18.976, "b": 3.995, "c": 8.842, "beta": 109.82}, "sites": [["Na", "2a", 0, 0, 0], ["Tl", "2c", 0, 0, 0.5], ["Tl", "4i", 0.3457, 0, 0.1724], ["Pa", "4i", 0.3356, 0, 0.6818], ["S", "4i", 0.1686, 0, 0.111], ["S", "4i", 0.1798, 0, 0.5458], ["S", "4i", 0.4788, 0, 0.7585]], "relaxed_in": "r²SCAN+rVV10", "starting_structure": "a calculated one from the Alexandria database"}, "values": {"magnetic_order": "antiferromagnetic", "kind_of_order_is_decided_in_this_method": false, "net_moment_μB_per_formula_unit": 0.0, "site_moments_μB": {"Pa": [0.73, -0.73]}, "with_spin_orbit": {"sizes_of_spin_moments_μB": {"Pa": 0.63}}, "without_it_on_the_same_k_points": {"sizes_of_spin_moments_μB": {"Pa": 0.73}}, "list_of_orders": [{"order": "the ground state's order (spins opposed in none of the Pa–Pa pairs at 3.99 Å, none at 4.22 Å, all at 6.84 Å and all at 7.66 Å)", "energy_meV_per_magnetic_atom": -0.9}, {"order": "spins opposed in none of the Pa–Pa pairs at 3.99 Å, none at 4.22 Å, none at 6.84 Å and all at 7.66 Å", "energy_meV_per_magnetic_atom": -0.3}, {"order": "parallel spins", "energy_meV_per_magnetic_atom": 0}, {"order": "spins opposed in none of the Pa–Pa pairs at 3.99 Å, none at 4.22 Å, all at 6.84 Å and none at 7.66 Å", "energy_meV_per_magnetic_atom": 0.9}, {"order": "spins opposed in all of the Pa–Pa pairs at 3.99 Å, half at 4.22 Å, none at 6.84 Å and half at 7.66 Å", "energy_meV_per_magnetic_atom": 34}]}, "ground_state": {"method": "r²SCAN+rVV10", "program": "dft", "energy_above_hull_meV_per_atom": 51}, "notes_on_the_results": {"notes": ["By their coarse meshes of k-points, the list's energies can be several meV off.", "The magnetic order is undecided, since the lowest states are too close to rank with confidence. One of them has a net moment of 2.0 μB per formula unit, and the values are for another. Spins are parallel out to 4.22 Å, and opposed in all of the Pa–Pa pairs at 6.84 Å and in none at 7.05 Å. The spins form (001) layers 3.0 to 5.3 Å apart, two up and two down.", "This is the lowest state found from 12 collinear starts. The list's distances and energies, per Pa, are from rougher runs with fewer k-points, on the structure relaxed from parallel spins. With the two compared states relaxed and with the full k-points, this state lies 1.0 meV per Pa below parallel spins. The list leaves out further states, from +10.7 up."]}}